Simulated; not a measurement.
{"material": "amorphous AlDyO₃ on GaN", "family": "amorphous insulators on GaN and silicon carbide", "design": {"channel": "GaN", "host": "Al", "guest": "Dy", "share": 0.5, "nitrogen": 0}, "what": "one periodic stack of amorphous AlDyO₃ and GaN(0001), with two interfaces", "formula": "Al23Dy23Ga120H18N120O78", "method": "Quenched from the melt with the learned potential PET-MAD, and partly relaxed in r²SCAN (our DFT code) with the channel's inner planes held. The barriers use this stack's line-up, HSE06 edges for the channel, and dielectric-dependent PBE0 edges for the vibrating glass. The channel is two mirrored halves, whose backs are capped with hydrogen and face each other across a gap.", "check_against_measurements": {"summary": "Barriers for holes were compared with 18 photoemission values from three groups, mostly of simple oxides on GaN. A change of insulator within one group's values was 0.63 eV off, against 1.03 eV for predicting no change, but among the metal oxides alone it was hardly better than predicting no change. Barriers for electrons failed the same check (1.6 eV off, no better than no change), and oxynitrides, the interface's own dipole and the other properties are unchecked.", "properties": {"barrier for holes": {"bar": "missed, with an error in a change of 0.63 eV, where 0.5 was allowed and predicting no change gives 1.03", "least_change_taken_as_resolved": "0.65 eV"}}, "failed": {"barrier for electrons": "an error in a change of 1.63 eV, against a bar of 0.50 and 1.60 for predicting no change"}}, "known_limit": "Against 12 measured cases on GaN and SiC, ten of this method's conduction edges were within about 0.8 eV, as often high as low. MgO's was about 3 eV too low, and that of an oxide of Al and Ti 1.5 eV too high. So a change in the barrier for electrons between insulators was no better than predicting none. Where our DFT code holds a lanthanide's 4f shell in the core, it uses pslibrary's PAW files with an added f projector. That projector was set by agreement with VASP, so a repeat in VASP isn't wholly independent.", "caveats": ["The learned potential treated Dy as Y. DFT has Dy with its 4f shell in the core, so the edges leave out any 4f levels.", "By our own rule, a cell is partly crystallised if its cations' strongest Bragg peak is over half a perfect crystal's. Glassy ones have 0.15 to 0.4 of it, and some lie between.", "The hybrid's gaps of these glasses can miss those of real films by about 2 eV either way. Silica's is 9.9 eV against a measured 8.9 (Afanas'ev and Stesmans, 2000), and MgO's barriers on GaN are 2.3 eV for holes and 0.1 for electrons, against a measured 1.2 and 2.8 (Supardan and colleagues, 2019)."], "against_photoemission": "This very pair wasn't compared. In the check's Al₂O₃ on GaN, the insulator's conduction edge over the channel's valence edge is 0.13 eV above the median of 3 series of measurements (whose values span 0.8 eV), and the barrier for holes is within 0.1 eV of the median of 2 series of measurements (whose values span 0.8 eV). In the check's Al₀.₆₄Ti₀.₃₆O₁.₆₈ on GaN, the insulator's conduction edge over the channel's valence edge is 1.55 eV above one group's measured value, and the barrier for holes is 0.66 eV above one group's measured value. This design may miss by another amount.", "quench_ps": 13.8, "partly_crystallised": false, "strongest_bragg_peak_of_the_cations": 0.196, "barriers_ev": {"electrons": 1.639, "holes": 1.506}, "r2scan_gap_at_one_k_point_ev": 2.246, "largest_force_left_ev_angstrom": 0.108, "structure_from_learned_potential": {"lattice_angstrom": [[9.567, 5.524, 0.0], [-9.567, 5.524, 0.0], [0.0, 0.0, 46.662]], "sites_fractional": [["Ga", 0.0026, 0.5008, 0.599], ["Ga", 0.1635, 0.8304, 0.6028], ["Ga", 0.9961, 0.999, 0.6028], ["Ga", 0.1649, 0.3321, 0.6013], ["Ga", 0.3327, 0.6678, 0.6021], ["Ga", 0.3306, 0.1683, 0.6023], ["Ga", 0.501, 0.5062, 0.6015], ["Ga", 0.6662, 0.8409, 0.5997], ["Ga", 0.4961, 0.0034, 0.6007], ["Ga", 0.664, 0.3341, 0.6008], ["Ga", 0.838, 0.6685, 0.6002], ["Ga", 0.836, 0.171, 0.5969], ["N", 0.1682, 0.6676, 0.5868], ["N", 0.3291, 0.0009, 0.5888], ["N", 0.1654, 0.1656, 0.5882], ["N", 0.3322, 0.498, 0.5879], ["N", 0.4973, 0.8378, 0.5871], ["N", 0.4971, 0.3356, 0.588], ["N", 0.6698, 0.6721, 0.588], ["N", 0.8361, 0.0034, 0.5859], ["N", 0.6639, 0.1686, 0.5866], ["N", 0.8319, 0.4979, 0.587], ["N", 0.9998, 0.8353, 0.5876], ["N", 0.0038, 0.3364, 0.5858], ["Ga", 0.1677, 0.6674, 0.5456], ["Ga", 0.3322, 0.9998, 0.5462], ["Ga", 0.1664, 0.1662, 0.5462], ["Ga", 0.333, 0.4997, 0.546], ["Ga", 0.4992, 0.8337, 0.5456], ["Ga", 0.499, 0.3334, 0.5459], ["Ga", 0.6672, 0.6673, 0.5457], ["Ga", 0.8345, 0.9998, 0.5449], ["Ga", 0.6656, 0.1668, 0.545], ["Ga", 0.833, 0.4994, 0.5453], ["Ga", 0.0005, 0.8342, 0.5459], ["Ga", 0.0015, 0.3343, 0.5446], ["N", 0.0, 0.5, 0.5319], ["N", 0.1667, 0.8333, 0.5319], ["N", 0.0, 0.0, 0.5319], ["N", 0.1667, 0.3333, 0.5319], ["N", 0.3333, 0.6667, 0.5319], ["N", 0.3333, 0.1667, 0.5319], ["N", 0.5, 0.5, 0.5319], ["N", 0.6667, 0.8333, 0.5319], ["N", 0.5, 0.0, 0.5319], ["N", 0.6667, 0.3333, 0.5319], ["N", 0.8333, 0.6667, 0.5319], ["N", 0.8333, 0.1667, 0.5319], ["Ga", 0.0, 0.5, 0.49], ["Ga", 0.1667, 0.8333, 0.49], ["Ga", 0.0, 0.0, 0.49], ["Ga", 0.1667, 0.3333, 0.49], ["Ga", 0.3333, 0.6667, 0.49], ["Ga", 0.3333, 0.1667, 0.49], ["Ga", 0.5, 0.5, 0.49], ["Ga", 0.6667, 0.8333, 0.49], ["Ga", 0.5, 0.0, 0.49], ["Ga", 0.6667, 0.3333, 0.49], ["Ga", 0.8333, 0.6667, 0.49], ["Ga", 0.8333, 0.1667, 0.49], ["N", 0.1667, 0.6667, 0.4763], ["N", 0.3333, 1.0, 0.4763], ["N", 0.1667, 0.1667, 0.4763], ["N", 0.3333, 0.5, 0.4763], ["N", 0.5, 0.8333, 0.4763], ["N", 0.5, 0.3333, 0.4763], ["N", 0.6667, 0.6667, 0.4763], ["N", 0.8333, 1.0, 0.4763], ["N", 0.6667, 0.1667, 0.4763], ["N", 0.8333, 0.5, 0.4763], ["N", 0.0, 0.8333, 0.4763], ["N", 1.0, 0.3333, 0.4763], ["Ga", 0.1667, 0.6667, 0.4343], ["Ga", 0.3333, 1.0, 0.4343], ["Ga", 0.1667, 0.1667, 0.4343], ["Ga", 0.3333, 0.5, 0.4343], ["Ga", 0.5, 0.8333, 0.4343], ["Ga", 0.5, 0.3333, 0.4343], ["Ga", 0.6667, 0.6667, 0.4343], ["Ga", 0.8333, 1.0, 0.4343], ["Ga", 0.6667, 0.1667, 0.4343], ["Ga", 0.8333, 0.5, 0.4343], ["Ga", 0.0, 0.8333, 0.4343], ["Ga", 1.0, 0.3333, 0.4343], ["N", 0.0, 0.5, 0.4206], ["N", 0.1667, 0.8333, 0.4206], ["N", 0.0, 0.0, 0.4206], ["N", 0.1667, 0.3333, 0.4206], ["N", 0.3333, 0.6667, 0.4206], ["N", 0.3333, 0.1667, 0.4206], ["N", 0.5, 0.5, 0.4206], ["N", 0.6667, 0.8333, 0.4206], ["N", 0.5, 0.0, 0.4206], ["N", 0.6667, 0.3333, 0.4206], ["N", 0.8333, 0.6667, 0.4206], ["N", 0.8333, 0.1667, 0.4206], ["Ga", 0.0, 0.5, 0.3787], ["Ga", 0.1667, 0.8333, 0.3787], ["Ga", 0.0, 0.0, 0.3787], ["Ga", 0.1667, 0.3333, 0.3787], ["Ga", 0.3333, 0.6667, 0.3787], ["Ga", 0.3333, 0.1667, 0.3787], ["Ga", 0.5, 0.5, 0.3787], ["Ga", 0.6667, 0.8333, 0.3787], ["Ga", 0.5, 0.0, 0.3787], ["Ga", 0.6667, 0.3333, 0.3787], ["Ga", 0.8333, 0.6667, 0.3787], ["Ga", 0.8333, 0.1667, 0.3787], ["N", 0.1667, 0.6667, 0.3649], ["N", 0.3333, 1.0, 0.3649], ["N", 0.1667, 0.1667, 0.3649], ["N", 0.3333, 0.5, 0.3649], ["N", 0.5, 0.8333, 0.3649], ["N", 0.5, 0.3333, 0.3649], ["N", 0.6667, 0.6667, 0.3649], ["N", 0.8333, 1.0, 0.3649], ["N", 0.6667, 0.1667, 0.3649], ["N", 0.8333, 0.5, 0.3649], ["N", 0.0, 0.8333, 0.3649], ["N", 1.0, 0.3333, 0.3649], ["H", 0.3333, 1.0, 0.3431], ["H", 0.1667, 0.1667, 0.3431], ["H", 0.3333, 0.5, 0.3431], ["H", 0.5, 0.8333, 0.3431], ["H", 0.6667, 0.6667, 0.3431], ["H", 0.6667, 0.1667, 0.3431], ["H", 0.8333, 0.5, 0.3431], ["H", 0.0, 0.8333, 0.3431], ["H", 1.0, 0.3333, 0.3431], ["Ga", 0.998, 0.4964, 0.9988], ["Ga", 0.1666, 0.8292, 0.0004], ["Ga", 0.9994, 0.9905, 0.0001], ["Ga", 0.1691, 0.3263, 0.9999], ["Ga", 0.3307, 0.6602, 0.9968], ["Ga", 0.3335, 0.1582, 0.0006], ["Ga", 0.5019, 0.5007, 0.0019], ["Ga", 0.667, 0.8335, 0.9986], ["Ga", 0.5014, 0.9973, 0.0026], ["Ga", 0.6672, 0.3295, 0.9987], ["Ga", 0.8339, 0.6641, 0.999], ["Ga", 0.838, 0.1676, 0.0025], ["N", 0.1666, 0.6625, 0.0126], ["N", 0.3328, 0.9939, 0.0147], ["N", 0.1659, 0.1583, 0.0136], ["N", 0.3326, 0.4977, 0.0136], ["N", 0.4975, 0.826, 0.013], ["N", 0.5003, 0.3293, 0.0131], ["N", 0.6704, 0.6689, 0.0135], ["N", 0.8347, 0.9969, 0.0136], ["N", 0.6687, 0.1664, 0.0148], ["N", 0.8313, 0.4967, 0.0129], ["N", 0.9995, 0.8263, 0.0143], ["N", 0.0055, 0.3342, 0.014], ["Ga", 0.1672, 0.666, 0.0548], ["Ga", 0.3328, 0.999, 0.0561], ["Ga", 0.1663, 0.1656, 0.0555], ["Ga", 0.3329, 0.5003, 0.0553], ["Ga", 0.4994, 0.8311, 0.0551], ["Ga", 0.5005, 0.3326, 0.0553], ["Ga", 0.6681, 0.6678, 0.0554], ["Ga", 0.8333, 0.999, 0.0555], ["Ga", 0.667, 0.1674, 0.0561], ["Ga", 0.8331, 0.4997, 0.055], ["Ga", 0.9998, 0.8322, 0.0557], ["Ga", 0.0014, 0.3343, 0.0556], ["N", 0.0, 0.5, 0.0694], ["N", 0.1667, 0.8333, 0.0694], ["N", 0.0, 0.0, 0.0694], ["N", 0.1667, 0.3333, 0.0694], ["N", 0.3333, 0.6667, 0.0694], ["N", 0.3333, 0.1667, 0.0694], ["N", 0.5, 0.5, 0.0694], ["N", 0.6667, 0.8333, 0.0694], ["N", 0.5, 0.0, 0.0694], ["N", 0.6667, 0.3333, 0.0694], ["N", 0.8333, 0.6667, 0.0694], ["N", 0.8333, 0.1667, 0.0694], ["Ga", 0.0, 0.5, 0.1113], ["Ga", 0.1667, 0.8333, 0.1113], ["Ga", 0.0, 0.0, 0.1113], ["Ga", 0.1667, 0.3333, 0.1113], ["Ga", 0.3333, 0.6667, 0.1113], ["Ga", 0.3333, 0.1667, 0.1113], ["Ga", 0.5, 0.5, 0.1113], ["Ga", 0.6667, 0.8333, 0.1113], ["Ga", 0.5, 0.0, 0.1113], ["Ga", 0.6667, 0.3333, 0.1113], ["Ga", 0.8333, 0.6667, 0.1113], ["Ga", 0.8333, 0.1667, 0.1113], ["N", 0.1667, 0.6667, 0.125], ["N", 0.3333, 1.0, 0.125], ["N", 0.1667, 0.1667, 0.125], ["N", 0.3333, 0.5, 0.125], ["N", 0.5, 0.8333, 0.125], ["N", 0.5, 0.3333, 0.125], ["N", 0.6667, 0.6667, 0.125], ["N", 0.8333, 1.0, 0.125], ["N", 0.6667, 0.1667, 0.125], ["N", 0.8333, 0.5, 0.125], ["N", 0.0, 0.8333, 0.125], ["N", 1.0, 0.3333, 0.125], ["Ga", 0.1667, 0.6667, 0.167], ["Ga", 0.3333, 1.0, 0.167], ["Ga", 0.1667, 0.1667, 0.167], ["Ga", 0.3333, 0.5, 0.167], ["Ga", 0.5, 0.8333, 0.167], ["Ga", 0.5, 0.3333, 0.167], ["Ga", 0.6667, 0.6667, 0.167], ["Ga", 0.8333, 1.0, 0.167], ["Ga", 0.6667, 0.1667, 0.167], ["Ga", 0.8333, 0.5, 0.167], ["Ga", 0.0, 0.8333, 0.167], ["Ga", 1.0, 0.3333, 0.167], ["N", 0.0, 0.5, 0.1807], ["N", 0.1667, 0.8333, 0.1807], ["N", 0.0, 0.0, 0.1807], ["N", 0.1667, 0.3333, 0.1807], ["N", 0.3333, 0.6667, 0.1807], ["N", 0.3333, 0.1667, 0.1807], ["N", 0.5, 0.5, 0.1807], ["N", 0.6667, 0.8333, 0.1807], ["N", 0.5, 0.0, 0.1807], ["N", 0.6667, 0.3333, 0.1807], ["N", 0.8333, 0.6667, 0.1807], ["N", 0.8333, 0.1667, 0.1807], ["Ga", 0.0, 0.5, 0.2226], ["Ga", 0.1667, 0.8333, 0.2226], ["Ga", 0.0, 0.0, 0.2226], ["Ga", 0.1667, 0.3333, 0.2226], ["Ga", 0.3333, 0.6667, 0.2226], ["Ga", 0.3333, 0.1667, 0.2226], ["Ga", 0.5, 0.5, 0.2226], ["Ga", 0.6667, 0.8333, 0.2226], ["Ga", 0.5, 0.0, 0.2226], ["Ga", 0.6667, 0.3333, 0.2226], ["Ga", 0.8333, 0.6667, 0.2226], ["Ga", 0.8333, 0.1667, 0.2226], ["N", 0.1667, 0.6667, 0.2364], ["N", 0.3333, 1.0, 0.2364], ["N", 0.1667, 0.1667, 0.2364], ["N", 0.3333, 0.5, 0.2364], ["N", 0.5, 0.8333, 0.2364], ["N", 0.5, 0.3333, 0.2364], ["N", 0.6667, 0.6667, 0.2364], ["N", 0.8333, 1.0, 0.2364], ["N", 0.6667, 0.1667, 0.2364], ["N", 0.8333, 0.5, 0.2364], ["N", 0.0, 0.8333, 0.2364], ["N", 1.0, 0.3333, 0.2364], ["H", 0.3333, 1.0, 0.2582], ["H", 0.1667, 0.1667, 0.2582], ["H", 0.3333, 0.5, 0.2582], ["H", 0.5, 0.8333, 0.2582], ["H", 0.6667, 0.6667, 0.2582], ["H", 0.6667, 0.1667, 0.2582], ["H", 0.8333, 0.5, 0.2582], ["H", 0.0, 0.8333, 0.2582], ["H", 1.0, 0.3333, 0.2582], ["O", 0.6845, 0.0626, 0.9182], ["O", 0.8314, 0.1687, 0.9631], ["O", 0.3209, 0.47, 0.6848], ["O", 0.2715, 0.1192, 0.8415], ["Dy", 0.3941, 0.5492, 0.8729], ["O", 0.1054, 0.6515, 0.7578], ["Dy", 0.8004, 0.1879, 0.8819], ["Al", 0.0095, 0.6409, 0.6545], ["O", 0.5436, 0.2113, 0.695], ["O", 0.709, 0.9731, 0.8614], ["O", 0.3205, 0.6529, 0.9564], ["O", 0.8311, 0.1958, 0.6361], ["O", 0.3431, 0.1441, 0.9609], ["O", 0.3879, 0.2083, 0.8963], ["Dy", 0.1713, 0.1919, 0.8856], ["O", 0.8253, 0.8289, 0.902], ["Al", 0.9864, 0.3276, 0.6544], ["Dy", 0.6732, 0.1219, 0.7184], ["O", 0.5269, 0.0575, 0.6412], ["O", 0.7092, 0.5553, 0.6899], ["O", 0.3582, 0.9322, 0.9154], ["O", 0.5489, 0.2661, 0.7704], ["O", 0.3324, 0.0112, 0.7828], ["Al", 0.9161, 0.9209, 0.8141], ["Dy", 0.2968, 0.9809, 0.8753], ["O", 0.9918, 0.396, 0.7857], ["O", 0.5809, 0.4762, 0.9059], ["Dy", 0.661, 0.6641, 0.9333], ["Al", 0.6798, 0.0473, 0.6495], ["Dy", 0.6112, 0.9282, 0.8206], ["O", 0.1318, 0.1355, 0.6932], ["O", 0.7257, 0.0377, 0.6841], ["O", 0.951, 0.3238, 0.6897], ["Dy", 0.7836, 0.8794, 0.6778], ["O", 0.5392, 0.5419, 0.6415], ["O", 0.6779, 0.3112, 0.9584], ["Dy", 0.0079, 0.464, 0.7235], ["O", 0.2744, 0.3984, 0.9072], ["O", 0.3567, 0.6602, 0.6393], ["Al", 0.8753, 0.6686, 0.7067], ["Dy", 0.463, 0.1426, 0.8172], ["O", 0.6649, 0.8405, 0.9582], ["O", 0.4143, 0.7177, 0.8056], ["O", 0.9991, 0.0456, 0.748], ["O", 0.1606, 0.8496, 0.9608], ["O", 0.421, 0.6251, 0.7394], ["O", 0.5184, 0.0121, 0.9635], ["O", 0.2785, 0.3063, 0.79], ["Al", 0.3059, 0.7409, 0.8306], ["O", 0.1289, 0.6471, 0.8212], ["O", 0.9912, 0.4895, 0.9595], ["O", 0.2129, 0.9876, 0.7301], ["O", 0.3266, 0.172, 0.644], ["Dy", 0.7626, 0.2943, 0.7817], ["O", 0.5534, 0.737, 0.9011], ["Al", 0.0068, 0.8225, 0.9417], ["O", 0.2417, 0.3476, 0.8493], ["Dy", 0.2826, 0.8583, 0.7506], ["Dy", 0.434, 0.5507, 0.7816], ["O", 0.5574, 0.7342, 0.686], ["O", 0.6278, 0.343, 0.641], ["Dy", 0.6192, 0.4004, 0.7265], ["Dy", 0.3227, 0.1743, 0.7578], ["O", 0.9702, 0.1604, 0.8989], ["O", 0.9769, 0.9511, 0.9609], ["O", 0.4829, 0.9068, 0.729], ["Al", 0.0698, 0.0002, 0.7175], ["O", 0.284, 0.6625, 0.8652], ["Dy", 0.4799, 0.8425, 0.9321], ["O", 0.64, 0.5892, 0.7876], ["O", 0.7743, 0.923, 0.7941], ["O", 0.8495, 0.5269, 0.7958], ["O", 0.4145, 0.3797, 0.7359], ["O", 0.1823, 0.3156, 0.9608], ["O", 0.9852, 0.4344, 0.8998], ["O", 0.8436, 0.6694, 0.9584], ["O", 0.849, 0.5946, 0.866], ["O", 0.783, 0.3436, 0.7348], ["O", 0.1394, 0.7924, 0.6402], ["Al", 0.5605, 0.3331, 0.8844], ["O", 0.9337, 0.8044, 0.7919], ["Al", 0.2131, 0.2207, 0.8238], ["Dy", 0.8656, 0.0263, 0.9354], ["O", 0.5633, 0.3507, 0.846], ["Al", 0.9324, 0.7757, 0.8794], ["Al", 0.6747, 0.5128, 0.654], ["O", 0.1238, 0.2943, 0.6408], ["Al", 0.277, 0.9949, 0.9389], ["O", 0.6931, 0.3003, 0.8954], ["Al", 0.152, 0.1552, 0.657], ["Al", 0.7042, 0.8176, 0.8731], ["Al", 0.6725, 0.1519, 0.9494], ["Al", 0.4348, 0.6023, 0.6629], ["O", 0.1598, 0.3931, 0.739], ["O", 0.5914, 0.672, 0.8489], ["O", 0.9756, 0.7043, 0.9122], ["Dy", 0.049, 0.2442, 0.7725], ["O", 0.0034, 0.4877, 0.6391], ["O", 0.038, 0.1059, 0.8134], ["Dy", 0.7052, 0.5672, 0.8335], ["O", 0.5152, 0.5103, 0.9629], ["O", 0.8438, 0.6331, 0.64], ["Dy", 0.3855, 0.3333, 0.9378], ["Dy", 0.1414, 0.4554, 0.9358], ["Al", 0.0311, 0.5714, 0.7908], ["Al", 0.4906, 0.1863, 0.6588], ["O", 0.8626, 0.8409, 0.8489], ["O", 0.9376, 0.8446, 0.7014], ["Al", 0.5353, 0.7812, 0.7211], ["O", 0.6826, 0.8981, 0.6369], ["O", 0.8117, 0.6087, 0.7405], ["Dy", 0.8403, 0.4801, 0.9271], ["O", 0.8096, 0.1314, 0.7576], ["O", 0.6628, 0.1449, 0.8163], ["O", 0.714, 0.8646, 0.7301], ["O", 0.4033, 0.9264, 0.8378], ["O", 0.099, 0.8232, 0.8645], ["Al", 0.3195, 0.4548, 0.7208], ["Dy", 0.055, 0.6075, 0.8686], ["Al", 0.816, 0.6496, 0.7762], ["O", 0.9925, 0.6206, 0.6921], ["O", 0.0013, 0.0073, 0.6419], ["O", 0.1434, 0.9911, 0.9153], ["Al", 0.8162, 0.9713, 0.7575]]}, "structure_after_r2scan": {"lattice_angstrom": [[9.567, 5.524, 0.0], [-9.567, 5.524, 0.0], [0.0, 0.0, 46.662]], "sites_fractional": [["Ga", 0.0031, 0.5031, 0.5993], ["Ga", 0.1635, 0.8316, 0.6032], ["Ga", 0.9969, 0.0008, 0.6029], ["Ga", 0.1656, 0.3336, 0.6013], ["Ga", 0.333, 0.669, 0.6026], ["Ga", 0.3304, 0.1702, 0.6025], ["Ga", 0.5011, 0.5084, 0.6018], ["Ga", 0.6673, 0.8445, 0.6005], ["Ga", 0.4961, 0.0052, 0.601], ["Ga", 0.6643, 0.336, 0.6013], ["Ga", 0.8378, 0.6702, 0.6005], ["Ga", 0.8371, 0.1734, 0.5974], ["N", 0.1689, 0.6696, 0.587], ["N", 0.3292, 0.0026, 0.589], ["N", 0.166, 0.1674, 0.588], ["N", 0.333, 0.5, 0.588], ["N", 0.4977, 0.8394, 0.5875], ["N", 0.4977, 0.3376, 0.5883], ["N", 0.6702, 0.6749, 0.5885], ["N", 0.8368, 0.0059, 0.5863], ["N", 0.6645, 0.1707, 0.587], ["N", 0.832, 0.4995, 0.5873], ["N", 0.0, 0.8367, 0.5877], ["N", 0.0045, 0.3387, 0.5861], ["Ga", 0.1679, 0.6677, 0.5458], ["Ga", 0.3321, 0.9999, 0.5463], ["Ga", 0.1664, 0.1665, 0.5461], ["Ga", 0.3331, 0.4999, 0.5461], ["Ga", 0.4992, 0.8339, 0.5458], ["Ga", 0.4991, 0.3338, 0.5461], ["Ga", 0.6674, 0.6679, 0.546], ["Ga", 0.8345, 0.0001, 0.5452], ["Ga", 0.6657, 0.1671, 0.5452], ["Ga", 0.833, 0.4996, 0.5454], ["Ga", 0.0005, 0.8343, 0.5461], ["Ga", 0.0016, 0.3346, 0.5447], ["N", 0.0, 0.5, 0.5319], ["N", 0.1667, 0.8333, 0.5319], ["N", 0.0, 0.0, 0.5319], ["N", 0.1667, 0.3333, 0.5319], ["N", 0.3333, 0.6667, 0.5319], ["N", 0.3333, 0.1667, 0.5319], ["N", 0.5, 0.5, 0.5319], ["N", 0.6667, 0.8333, 0.5319], ["N", 0.5, 0.0, 0.5319], ["N", 0.6667, 0.3333, 0.5319], ["N", 0.8333, 0.6667, 0.5319], ["N", 0.8333, 0.1667, 0.5319], ["Ga", 0.0, 0.5, 0.49], ["Ga", 0.1667, 0.8333, 0.49], ["Ga", 0.0, 0.0, 0.49], ["Ga", 0.1667, 0.3333, 0.49], ["Ga", 0.3333, 0.6667, 0.49], ["Ga", 0.3333, 0.1667, 0.49], ["Ga", 0.5, 0.5, 0.49], ["Ga", 0.6667, 0.8333, 0.49], ["Ga", 0.5, 0.0, 0.49], ["Ga", 0.6667, 0.3333, 0.49], ["Ga", 0.8333, 0.6667, 0.49], ["Ga", 0.8333, 0.1667, 0.49], ["N", 0.1667, 0.6667, 0.4763], ["N", 0.3333, 1.0, 0.4763], ["N", 0.1667, 0.1667, 0.4763], ["N", 0.3333, 0.5, 0.4763], ["N", 0.5, 0.8333, 0.4763], ["N", 0.5, 0.3333, 0.4763], ["N", 0.6667, 0.6667, 0.4763], ["N", 0.8333, 1.0, 0.4763], ["N", 0.6667, 0.1667, 0.4763], ["N", 0.8333, 0.5, 0.4763], ["N", 0.0, 0.8333, 0.4763], ["N", 1.0, 0.3333, 0.4763], ["Ga", 0.1667, 0.6667, 0.4343], ["Ga", 0.3333, 1.0, 0.4343], ["Ga", 0.1667, 0.1667, 0.4343], ["Ga", 0.3333, 0.5, 0.4343], ["Ga", 0.5, 0.8333, 0.4343], ["Ga", 0.5, 0.3333, 0.4343], ["Ga", 0.6667, 0.6667, 0.4343], ["Ga", 0.8333, 1.0, 0.4343], ["Ga", 0.6667, 0.1667, 0.4343], ["Ga", 0.8333, 0.5, 0.4343], ["Ga", 0.0, 0.8333, 0.4343], ["Ga", 1.0, 0.3333, 0.4343], ["N", 0.0, 0.5, 0.4206], ["N", 0.1667, 0.8333, 0.4206], ["N", 0.0, 0.0, 0.4206], ["N", 0.1667, 0.3333, 0.4206], ["N", 0.3333, 0.6667, 0.4206], ["N", 0.3333, 0.1667, 0.4206], ["N", 0.5, 0.5, 0.4206], ["N", 0.6667, 0.8333, 0.4206], ["N", 0.5, 0.0, 0.4206], ["N", 0.6667, 0.3333, 0.4206], ["N", 0.8333, 0.6667, 0.4206], ["N", 0.8333, 0.1667, 0.4206], ["Ga", 0.0, 0.5, 0.3787], ["Ga", 0.1667, 0.8333, 0.3787], ["Ga", 0.0, 0.0, 0.3787], ["Ga", 0.1667, 0.3333, 0.3787], ["Ga", 0.3333, 0.6667, 0.3787], ["Ga", 0.3333, 0.1667, 0.3787], ["Ga", 0.5, 0.5, 0.3787], ["Ga", 0.6667, 0.8333, 0.3787], ["Ga", 0.5, 0.0, 0.3787], ["Ga", 0.6667, 0.3333, 0.3787], ["Ga", 0.8333, 0.6667, 0.3787], ["Ga", 0.8333, 0.1667, 0.3787], ["N", 0.1667, 0.6667, 0.3649], ["N", 0.3333, 1.0, 0.3649], ["N", 0.1667, 0.1667, 0.3649], ["N", 0.3333, 0.5, 0.3649], ["N", 0.5, 0.8333, 0.3649], ["N", 0.5, 0.3333, 0.3649], ["N", 0.6667, 0.6667, 0.3649], ["N", 0.8333, 1.0, 0.3649], ["N", 0.6667, 0.1667, 0.3649], ["N", 0.8333, 0.5, 0.3649], ["N", 0.0, 0.8333, 0.3649], ["N", 1.0, 0.3333, 0.3649], ["H", 0.3333, 1.0, 0.3431], ["H", 0.1667, 0.1667, 0.3431], ["H", 0.3333, 0.5, 0.3431], ["H", 0.5, 0.8333, 0.3431], ["H", 0.6667, 0.6667, 0.3431], ["H", 0.6667, 0.1667, 0.3431], ["H", 0.8333, 0.5, 0.3431], ["H", 0.0, 0.8333, 0.3431], ["H", 1.0, 0.3333, 0.3431], ["Ga", 0.9975, 0.4966, 0.9989], ["Ga", 0.1661, 0.8296, 0.0006], ["Ga", 0.9986, 0.9904, 0.0003], ["Ga", 0.1689, 0.3266, 0.9999], ["Ga", 0.3301, 0.6604, 0.9972], ["Ga", 0.3333, 0.1584, 0.0009], ["Ga", 0.5016, 0.5011, 0.0023], ["Ga", 0.6664, 0.8333, 0.9987], ["Ga", 0.5014, 0.9973, 0.0026], ["Ga", 0.667, 0.3288, 0.9989], ["Ga", 0.8337, 0.6641, 0.9993], ["Ga", 0.8375, 0.1676, 0.0023], ["N", 0.1662, 0.6629, 0.0128], ["N", 0.3329, 0.9941, 0.0147], ["N", 0.1658, 0.1585, 0.0136], ["N", 0.3322, 0.4978, 0.0138], ["N", 0.4972, 0.8261, 0.0131], ["N", 0.5003, 0.3295, 0.0132], ["N", 0.6705, 0.6693, 0.0137], ["N", 0.8342, 0.9972, 0.0136], ["N", 0.6687, 0.1661, 0.0149], ["N", 0.8309, 0.4965, 0.0131], ["N", 0.9994, 0.8266, 0.0146], ["N", 0.0051, 0.334, 0.0139], ["Ga", 0.167, 0.666, 0.0549], ["Ga", 0.3329, 0.9991, 0.0561], ["Ga", 0.1663, 0.1657, 0.0555], ["Ga", 0.3326, 0.5003, 0.0554], ["Ga", 0.4993, 0.8312, 0.0551], ["Ga", 0.5005, 0.3326, 0.0554], ["Ga", 0.6682, 0.668, 0.0554], ["Ga", 0.8332, 0.9991, 0.0555], ["Ga", 0.6671, 0.1674, 0.0561], ["Ga", 0.833, 0.4997, 0.0551], ["Ga", 0.9997, 0.8322, 0.0558], ["Ga", 0.0013, 0.3342, 0.0555], ["N", 0.0, 0.5, 0.0694], ["N", 0.1667, 0.8333, 0.0694], ["N", 0.0, 0.0, 0.0694], ["N", 0.1667, 0.3333, 0.0694], ["N", 0.3333, 0.6667, 0.0694], ["N", 0.3333, 0.1667, 0.0694], ["N", 0.5, 0.5, 0.0694], ["N", 0.6667, 0.8333, 0.0694], ["N", 0.5, 0.0, 0.0694], ["N", 0.6667, 0.3333, 0.0694], ["N", 0.8333, 0.6667, 0.0694], ["N", 0.8333, 0.1667, 0.0694], ["Ga", 0.0, 0.5, 0.1113], ["Ga", 0.1667, 0.8333, 0.1113], ["Ga", 0.0, 0.0, 0.1113], ["Ga", 0.1667, 0.3333, 0.1113], ["Ga", 0.3333, 0.6667, 0.1113], ["Ga", 0.3333, 0.1667, 0.1113], ["Ga", 0.5, 0.5, 0.1113], ["Ga", 0.6667, 0.8333, 0.1113], ["Ga", 0.5, 0.0, 0.1113], ["Ga", 0.6667, 0.3333, 0.1113], ["Ga", 0.8333, 0.6667, 0.1113], ["Ga", 0.8333, 0.1667, 0.1113], ["N", 0.1667, 0.6667, 0.125], ["N", 0.3333, 1.0, 0.125], ["N", 0.1667, 0.1667, 0.125], ["N", 0.3333, 0.5, 0.125], ["N", 0.5, 0.8333, 0.125], ["N", 0.5, 0.3333, 0.125], ["N", 0.6667, 0.6667, 0.125], ["N", 0.8333, 1.0, 0.125], ["N", 0.6667, 0.1667, 0.125], ["N", 0.8333, 0.5, 0.125], ["N", 0.0, 0.8333, 0.125], ["N", 1.0, 0.3333, 0.125], ["Ga", 0.1667, 0.6667, 0.167], ["Ga", 0.3333, 1.0, 0.167], ["Ga", 0.1667, 0.1667, 0.167], ["Ga", 0.3333, 0.5, 0.167], ["Ga", 0.5, 0.8333, 0.167], ["Ga", 0.5, 0.3333, 0.167], ["Ga", 0.6667, 0.6667, 0.167], ["Ga", 0.8333, 1.0, 0.167], ["Ga", 0.6667, 0.1667, 0.167], ["Ga", 0.8333, 0.5, 0.167], ["Ga", 0.0, 0.8333, 0.167], ["Ga", 1.0, 0.3333, 0.167], ["N", 0.0, 0.5, 0.1807], ["N", 0.1667, 0.8333, 0.1807], ["N", 0.0, 0.0, 0.1807], ["N", 0.1667, 0.3333, 0.1807], ["N", 0.3333, 0.6667, 0.1807], ["N", 0.3333, 0.1667, 0.1807], ["N", 0.5, 0.5, 0.1807], ["N", 0.6667, 0.8333, 0.1807], ["N", 0.5, 0.0, 0.1807], ["N", 0.6667, 0.3333, 0.1807], ["N", 0.8333, 0.6667, 0.1807], ["N", 0.8333, 0.1667, 0.1807], ["Ga", 0.0, 0.5, 0.2226], ["Ga", 0.1667, 0.8333, 0.2226], ["Ga", 0.0, 0.0, 0.2226], ["Ga", 0.1667, 0.3333, 0.2226], ["Ga", 0.3333, 0.6667, 0.2226], ["Ga", 0.3333, 0.1667, 0.2226], ["Ga", 0.5, 0.5, 0.2226], ["Ga", 0.6667, 0.8333, 0.2226], ["Ga", 0.5, 0.0, 0.2226], ["Ga", 0.6667, 0.3333, 0.2226], ["Ga", 0.8333, 0.6667, 0.2226], ["Ga", 0.8333, 0.1667, 0.2226], ["N", 0.1667, 0.6667, 0.2364], ["N", 0.3333, 1.0, 0.2364], ["N", 0.1667, 0.1667, 0.2364], ["N", 0.3333, 0.5, 0.2364], ["N", 0.5, 0.8333, 0.2364], ["N", 0.5, 0.3333, 0.2364], ["N", 0.6667, 0.6667, 0.2364], ["N", 0.8333, 1.0, 0.2364], ["N", 0.6667, 0.1667, 0.2364], ["N", 0.8333, 0.5, 0.2364], ["N", 0.0, 0.8333, 0.2364], ["N", 1.0, 0.3333, 0.2364], ["H", 0.3333, 1.0, 0.2582], ["H", 0.1667, 0.1667, 0.2582], ["H", 0.3333, 0.5, 0.2582], ["H", 0.5, 0.8333, 0.2582], ["H", 0.6667, 0.6667, 0.2582], ["H", 0.6667, 0.1667, 0.2582], ["H", 0.8333, 0.5, 0.2582], ["H", 0.0, 0.8333, 0.2582], ["H", 1.0, 0.3333, 0.2582], ["O", 0.6822, 0.0566, 0.9182], ["O", 0.8298, 0.1662, 0.9629], ["O", 0.3214, 0.4693, 0.686], ["O", 0.2658, 0.1218, 0.8429], ["Dy", 0.3826, 0.552, 0.8718], ["O", 0.096, 0.6487, 0.7587], ["Dy", 0.7969, 0.1822, 0.8818], ["Al", 0.0066, 0.6434, 0.655], ["O", 0.536, 0.2131, 0.6957], ["O", 0.6988, 0.9666, 0.8616], ["O", 0.3188, 0.6537, 0.9569], ["O", 0.8339, 0.2019, 0.6367], ["O", 0.3425, 0.1448, 0.9613], ["O", 0.3863, 0.208, 0.8975], ["Dy", 0.173, 0.1962, 0.8863], ["O", 0.8202, 0.8293, 0.9019], ["Al", 0.9915, 0.3342, 0.6545], ["Dy", 0.6572, 0.1178, 0.7201], ["O", 0.5261, 0.0633, 0.6415], ["O", 0.7022, 0.5574, 0.6904], ["O", 0.3564, 0.9328, 0.9158], ["O", 0.5408, 0.2628, 0.7706], ["O", 0.324, 0.01, 0.7832], ["Al", 0.9079, 0.9174, 0.8143], ["Dy", 0.2916, 0.9805, 0.8759], ["O", 0.9837, 0.3943, 0.7877], ["O", 0.5936, 0.4698, 0.9092], ["Dy", 0.6606, 0.663, 0.9337], ["Al", 0.6804, 0.0566, 0.65], ["Dy", 0.6039, 0.9281, 0.8208], ["O", 0.1289, 0.1379, 0.6936], ["O", 0.7197, 0.0464, 0.6851], ["O", 0.9619, 0.3328, 0.6899], ["Dy", 0.7713, 0.8828, 0.6797], ["O", 0.5366, 0.545, 0.6419], ["O", 0.6777, 0.3092, 0.9588], ["Dy", 0.9994, 0.464, 0.7243], ["O", 0.2791, 0.4028, 0.9072], ["O", 0.3506, 0.658, 0.64], ["Al", 0.8685, 0.6708, 0.707], ["Dy", 0.4554, 0.1417, 0.8177], ["O", 0.6623, 0.8391, 0.9585], ["O", 0.4083, 0.7133, 0.8081], ["O", 0.9898, 0.0484, 0.7481], ["O", 0.1594, 0.8499, 0.9611], ["O", 0.4142, 0.6271, 0.7406], ["O", 0.5189, 0.0107, 0.9636], ["O", 0.2712, 0.3025, 0.7911], ["Al", 0.2984, 0.743, 0.8313], ["O", 0.1215, 0.6462, 0.822], ["O", 0.9897, 0.4892, 0.9598], ["O", 0.2015, 0.9877, 0.7312], ["O", 0.3246, 0.1745, 0.6441], ["Dy", 0.7553, 0.293, 0.7823], ["O", 0.5475, 0.7301, 0.9013], ["Al", 0.0061, 0.8236, 0.9417], ["O", 0.2304, 0.3467, 0.8496], ["Dy", 0.2685, 0.8567, 0.751], ["Dy", 0.4261, 0.5467, 0.7824], ["O", 0.5478, 0.737, 0.6868], ["O", 0.6261, 0.3461, 0.6417], ["Dy", 0.6129, 0.4018, 0.7273], ["Dy", 0.3158, 0.1746, 0.7585], ["O", 0.97, 0.1616, 0.8993], ["O", 0.9744, 0.9502, 0.9614], ["O", 0.4693, 0.9056, 0.7299], ["Al", 0.0615, 0.0027, 0.7178], ["O", 0.2789, 0.6714, 0.8665], ["Dy", 0.4773, 0.8407, 0.932], ["O", 0.6331, 0.5874, 0.7879], ["O", 0.7669, 0.9218, 0.7944], ["O", 0.8415, 0.5256, 0.7964], ["O", 0.4097, 0.3844, 0.7382], ["O", 0.1846, 0.319, 0.9608], ["O", 0.9838, 0.4364, 0.9006], ["O", 0.8431, 0.6697, 0.959], ["O", 0.8427, 0.5925, 0.8664], ["O", 0.7747, 0.3418, 0.7351], ["O", 0.1372, 0.7949, 0.6407], ["Al", 0.561, 0.3291, 0.8858], ["O", 0.9287, 0.8045, 0.7917], ["Al", 0.2031, 0.2178, 0.8246], ["Dy", 0.8627, 0.0228, 0.935], ["O", 0.5597, 0.3464, 0.8476], ["Al", 0.9251, 0.7742, 0.8794], ["Al", 0.6722, 0.5158, 0.6545], ["O", 0.1259, 0.2982, 0.6408], ["Al", 0.2759, 0.9959, 0.9393], ["O", 0.6906, 0.2913, 0.8965], ["Al", 0.1504, 0.1574, 0.6574], ["Al", 0.6957, 0.8114, 0.8732], ["Al", 0.6714, 0.1505, 0.9489], ["Al", 0.43, 0.6016, 0.6635], ["O", 0.1545, 0.3956, 0.7408], ["O", 0.5839, 0.6621, 0.8499], ["O", 0.9697, 0.7043, 0.9123], ["Dy", 0.0422, 0.2448, 0.7738], ["O", 0.0045, 0.4924, 0.6394], ["O", 0.0293, 0.1023, 0.8141], ["Dy", 0.6974, 0.5606, 0.8339], ["O", 0.5141, 0.5122, 0.9635], ["O", 0.8413, 0.6339, 0.6405], ["Dy", 0.3868, 0.3348, 0.9384], ["Dy", 0.1414, 0.4585, 0.9359], ["Al", 0.023, 0.5698, 0.7917], ["Al", 0.4873, 0.1895, 0.6592], ["O", 0.8528, 0.8353, 0.8488], ["O", 0.9272, 0.8467, 0.7024], ["Al", 0.5235, 0.7819, 0.722], ["O", 0.6812, 0.9055, 0.6377], ["O", 0.8058, 0.6083, 0.7409], ["Dy", 0.8355, 0.4785, 0.9272], ["O", 0.7997, 0.1326, 0.759], ["O", 0.6552, 0.144, 0.8171], ["O", 0.7033, 0.8729, 0.7303], ["O", 0.3958, 0.9284, 0.8379], ["O", 0.0928, 0.8245, 0.865], ["Al", 0.3132, 0.4559, 0.7221], ["Dy", 0.048, 0.6074, 0.8693], ["Al", 0.8094, 0.649, 0.7766], ["O", 0.9861, 0.6227, 0.6927], ["O", 0.0018, 0.0108, 0.6419], ["O", 0.1407, 0.9913, 0.9161], ["Al", 0.8088, 0.9744, 0.758]]}, "definitions": "The barrier for holes is the channel's valence edge less the insulator's, and that for electrons is the insulator's conduction edge less the channel's. By our own rule, the glass's valence edge passes over one filled level for every 20 anions, which in oxides usually puts it 0.2 to 0.7 eV under the highest, and with nitrogen can put it further. Its conduction edge passes over up to as many empty levels that are spread over fewer than ten atoms.", "run_times": ["r²SCAN and HSE06 on the channel's crystal in our DFT code (4 atoms): 11 s on 16 vCPUs (Intel Xeon).", "melt, quench and vibrations of the glass with PET-MAD, 6 runs (110 atoms): 908 to 1,233 s each on 4 vCPUs (Intel Xeon).", "r²SCAN relaxation of the glass in our DFT code, 6 runs (110 atoms): 151 to 735 s each on 16 vCPUs (AMD EPYC, Intel Xeon).", "levels of the glass in our DFT code, once with HSE06 and twice with dielectric-dependent PBE0, 6 runs (110 atoms): 207 to 403 s each on 16 vCPUs (AMD EPYC, Intel Xeon).", "melt and quench of the insulator on the channel with PET-MAD, 10 runs (292 atoms): 682 to 1,848 s each on 16 vCPUs (AMD EPYC, Intel Xeon).", "r²SCAN relaxation of the stack in our DFT code, 10 runs (382 atoms): 296 to 833 s each on 16 vCPUs (AMD EPYC, Intel Xeon)."]}